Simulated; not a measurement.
{"formula": "AlN", "space_group": "P6_3mc", "property": "point defect", "of": {"defect": "Sb on Al's site"}, "method": {"name": "HSE06 supercell at one k-point, with the atoms relaxed from where r²SCAN left them after a search in PBEsol, and corrected for its size, with r²SCAN's changes of energy in a larger supercell of 156 atoms", "program": "VASP 6.6.1, with our DFT code for the band gap and the permittivities, and pydefect 0.10.1 for the correction", "known_error": "This sort of defect wasn't checked systematically, but donors' levels deeper than 0.1 eV were 0.3 eV from measured ones on average, and anion vacancies' 0.5 eV; those tests had no larger supercell and no relaxation in the hybrid. This method failed a later check on impurities of many sorts, though it would have passed without the cases in Ge. It missed 11 of 52 measured levels, and we allowed at most a fifth. With each missed one put at a band edge, it was off by 17% of the gap on average, and a guess of mid-gap by 24%. That leaves out 54 more, which it hadn't settled or hadn't been run for. Of the 33 in hosts other than Ge it missed 2, and was off by 9%, against that guess's 24%."}, "notes": ["Charges from +2 to −4 were calculated, in a supercell of 64 atoms whose images lie 9.6 Å apart. There, at one mean-value k-point, away from Γ, VASP relaxed 27 defect structures with PBEsol, and then, with r²SCAN, the best at each charge that the defect held. A relaxation stops, often at its first step in the second functional, once it is predicted to gain under 4 meV more in the first or 8 meV in the second, and that gain is counted. One that runs out of steps may have up to 50 meV left. The size correction (after Kumagai and Oba) uses a static permittivity of 7.7 to 9.1 by axis.", "Only the nearest neighbours are listed, so longer bonds may be left out.", "The remaining notes are on the crystal's structure and ground state.", "The gap in r²SCAN is typically 20 to 30% too narrow, by our tests."], "caution": "Some of these results are doubtful; see the notes after them.", "structure": {"cell": {"a": 3.107, "c": 4.979}, "sites": [["Al", "2b", "1/3", "2/3", 0], ["N", "2b", "1/3", "2/3", 0.3816]], "relaxed_in": "r²SCAN", "starting_structure": "a measured one from the Crystallography Open Database"}, "values": {"host_band_gap_eV": 5.6, "stable_charges": [2, 0, -2], "further_charges_may_be_stable": true, "transition_levels": [{"charges": "+2/0", "above_valence_band_eV": 3.24, "below_conduction_band_eV": 2.36}, {"charges": "0/-2", "above_valence_band_eV": 4.78, "below_conduction_band_eV": 0.82}]}, "ground_state": {"method": "r²SCAN", "program": "our DFT code", "energy_above_hull_meV_per_atom": 0, "magnetic_order": "none"}, "notes_on_the_results": {"notes": ["VASP then relaxed the perfect cell and seven of the defect's structures in HSE06, on the same lattice. The perfect cell's atoms hardly moved. The valence-band top is the perfect cell's highest level, moved by r²SCAN's step from its k-point to the true top, and the gap of 5.6 eV is HSE06's by our DFT code.", "With r²SCAN, VASP also relaxed the states that are stable or nearly so in a larger supercell, of 156 atoms whose images lie 12.3 Å apart, and corrected them likewise. That changed their energies by −0.11 eV at +2, −0.06 eV at +1, +0.08 eV at 0, +0.06 eV at −1, +0.08 eV at −2, +0.15 eV at −3 and +0.17 eV at −4. HSE06 wasn't run in that cell, and its energies at those charges are given the same changes. A still larger cell might move a level by up to as much again, either way.", "As the Fermi level rises through the gap, the defect's charge goes from +2 to 0, then −2. (+2/0) lies 3.24 eV above the valence-band top and 2.36 eV below the conduction-band bottom. It takes more than one electron at once, but there the charge +1 lies 0.05 eV higher, so near that a negative U isn't shown. (0/−2) lies 4.78 eV above the valence-band top and 0.82 eV below the conduction-band bottom. It takes more than one electron at once, but there the charge −1 lies 0.00 eV higher, so near that a negative U isn't shown.", "Counting from the valence-band top, the study from r²SCAN's energies, in the same gap, has (+2/+1) at 3.20 eV; (+1/0) at 3.36 eV; (0/−1) at 4.83 eV; (−1/−2) at 5.00 eV.", "At a charge of +2, it has 4 N at 1.97 Å, where Al had 4 N at 1.89 Å. At a charge of 0, it has 3 N at 2.06 Å, where Al had 4 N at 1.89 Å (of which 1 N is now 2.69 Å away), and one N atom has moved 0.8 Å away from the defect's site. At a charge of −2, it has 3 N at 2.14 to 2.50 Å, where Al had 4 N at 1.89 Å (of which 1 N is now 2.83 Å away), and lies 0.4 Å off the site, and one N atom has moved 0.8 Å away from the defect's site.", "The defect's own relaxation in HSE06 gained 0.02 eV at +2, 0.01 eV at +1, 0.02 eV at 0, 0.01 eV at −1, 0.01 eV at −2, 0.01 eV at −3 and 0.02 eV at −4.", "The following capture's numbers are only for information, and aren't settled, since one of its two states isn't counted as stable. At a charge of 0 the defect can capture a hole from the valence-band top, which frees 3.19 eV. The atoms then move, by 3.1 amu^½ Å in mass-weighted distance, and give 1.34 eV to phonons, so the emission peaks at 1.85 eV. Of that relaxation, 0.29 eV is the correction for the cell's size, mostly for the ions' polarisation beyond it. The motion and its forces are only those within the cell. By the forces that set off that motion, the phonons' mean energy is 57 meV, and so the Huang–Rhys factor is 24. That makes the band 0.65 eV wide at half its height in the cold, and 0.73 eV at 300 K. The two states' parabolas cross 0.63 eV up, which is the classical barrier to capture without light. Any error in HSE06's gap passes into these energies. This capture is at the level (+1/0), 3.19 eV above the valence-band top and 2.41 eV below the conduction-band bottom. That isn't among the levels above, since the state at a charge of +1 misses being stable by 0.05 eV where it comes nearest. In that state, with one unpaired electron and 91% of the atoms' spin on four N and one Sb, it has 4 N at 2.06 to 2.13 Å, where Al had 4 N at 1.89 Å.", "HSE06 often makes so wide a gap too narrow, by a few tenths of an eV or, in the widest, by over 2 eV, so levels may lie further from one edge or both than is given, and one just inside the true gap may be missed.", "The functionals r²SCAN, HSE06 and DD-RSH-CAM agree that this defect can turn positive (a donor level) or negative (an acceptor level), but not on its charges: in r²SCAN it is stable at a charge of +2, +1, 0, −1 and −2; in HSE06 at +2, 0 and −2; in DD-RSH-CAM at +2, 0, −2 and −4. A level counts here however deep it is, and needn't dope the crystal. Further charges may be stable in HSE06 and DD-RSH-CAM. Of the levels that can be compared, (+2/0) differs most: HSE06 and DD-RSH-CAM put it 58% and 62% of the way up their gaps, and differ by 4% of the gap. These results aren't independent: each hybrid starts from r²SCAN's structures and spins and tries no other charge, and r²SCAN takes HSE06's band edges.", "Across a series of dopants on Al's site in this crystal, r²SCAN, HSE06 and DD-RSH-CAM mostly agree on the trend of the levels that all three give as values. Among 11 dopants, 52 pairs of those levels have the same charges and lie at least 5% of the gap apart in some functional, and all three put 49 of these pairs in the same order. That leaves out any level that one of them doesn't settle, on which they may agree less. On whether a dopant can turn positive, negative, both or neither anywhere in the gap, they agree for 10 of the 13 whose stable charges all three give.", "The remaining notes are on the crystal's structure and ground state.", "Only estimates put some other structures of this formula higher, so one may still be lower. They rest partly on a stored DFT result in our DFT code's r²SCAN, and partly on structures that a learned potential relaxed, and DFT didn't."]}, "run_times": {"this_property": ["Our DFT code, r²SCAN single point (4 atoms, 320 k-points): 4 s on 4 vCPUs (AMD EPYC).", "Our DFT code, HSE06 single point (4 atoms, 144 k-points): 3 s on 16 vCPUs (AMD EPYC).", "Our DFT code, r²SCAN single point with band energies (4 atoms, 600 k-points, bands at 4 k-points): 4 s on 4 vCPUs (AMD EPYC).", "Our DFT code, r²SCAN DFPT Γ-point phonons, permittivity and Born charges with their ground state (4 atoms, 320 k-points, further k-points of its own for the field's response): 8 s on 4 vCPUs (Intel Xeon).", "pydefect, finite-size charge corrections, 42 runs: 1 to 3 s each on 4 vCPUs (AMD EPYC), summing to 82 s.", "Its runs, timed or not, include those on the perfect crystal, and the semilocal search for the defect's structures."]}}